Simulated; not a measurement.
{"formula": "La7Sn3N2", "space_group": "Cmmm", "property": "optical response and colour of a metal", "method": {"name": "r²SCAN", "program": "dft", "known_error": "In our tests on 21 metals, its reflectance near 633 nm missed the measured one by 4 percentage points in the median, but by 19 to 28 in copper, TiN and AuAl₂, and in an earlier test by 38 in VN."}, "notes": ["The spectrum is that of independent particles, without local fields or spin–orbit coupling. The free electrons' damping isn't calculated, but taken as 0.1 eV. The transitions between bands are smeared by 0.1 eV, and their lifetimes, which would smooth peaks and dips, are left out.", "A reflectance is a flat surface's at normal incidence, and the colour is that of its mirror reflection in daylight. They and ε are means over polarisations. The film is free-standing and has that mean ε, and the sunlight is AM1.5G. The sphere is far smaller than the wavelength, and a value for a range is a mean over photon energy.", "r²SCAN misplaces the f levels of La, so the transitions from or to them are unreliable.", "The lowest plasmon is taken as the first energy at which ε₁ rises through zero with an ε₂ under 2, or under 5 if that zero is sharp. The strongest peak of energy loss can lie far higher. Over 8 eV ε₁ often grazes zero, so the plasmon can be many eV wide, and another zero could have counted. Its energy hasn't been tested against measurement."], "structure": {"cell": {"a": 5.158, "b": 25.805, "c": 4.977}, "sites": [["La", "2a", 0, 0, 0], ["La", "4i", 0, 0.201, 0], ["La", "4i", 0, 0.3988, 0], ["La", "4j", 0, 0.0958, 0.5], ["Sn", "2c", 0.5, 0, 0.5], ["Sn", "4j", 0, 0.31, 0.5], ["N", "4i", 0, 0.1034, 0]], "relaxed_in": "r²SCAN", "starting_structure": "a calculated one from the Alexandria database"}, "values": {"unscreened_plasma_energy_of_free_electrons_eV": 2.72, "least_unscreened_plasma_energy_over_polarisations_eV": 2.34, "polarisation_of_plasmon_and_onset": "along a", "lowest_plasmon_eV": 11.7, "interband_onset_eV": null, "reflectance_percent": {"450 nm": 45, "550 nm": 46, "633 nm": 47, "650 nm": 47}, "permittivity_at_633_nm": {"ε1": 3.1, "ε2": 16}, "interband_ε2": {"0.5 eV": 41, "0.75 eV": 28, "1 eV": 22, "1.25 eV": 17, "1.5 eV": 16, "2 eV": 16, "3 eV": 11, "5 eV": 7.8}, "colour_CIELAB": {"L*": 74, "a*": 0, "b*": 1, "C*": 1}, "sunlight_absorbed_by_an_opaque_piece_percent": 50, "daylight_through_a_10_nm_film_percent": 30, "width_of_hyperbolic_range_eV": 0.0, "absorption_of_a_small_sphere_in_water_um2_per_um3": {"400 to 700 nm": 18, "700 to 1350 nm": 7.1}, "mean_interband_ε2_from_800_to_2500_nm": 24}, "ground_state": {"method": "r²SCAN", "program": "dft", "energy_above_hull_meV_per_atom": 38, "magnetic_order": "none"}, "notes_on_the_results": {"notes": ["The free electrons' plasma energy is 2.72 eV (2.9 along a, 2.3 along b and 2.9 along c). The plasmon is given for light polarised along a, where the crystal conducts best. That polarisation's ε₁ first rises through zero at 0.99 eV, but with an ε₂ of 20 that is too damped to count as a plasmon. The lowest zero that is sharp, or has little loss, is the plasmon at 11.70 eV.", "For light polarised along a, the ε₂ of the transitions between bands is already over 1 at 0.3 eV, the lowest energy that is looked at, so no onset is given. A clear window, in which it stays under 1 just above the plasmon, is looked for only where the plasmon lies under 5 eV.", "At 633 nm, depending on the polarisation, it reflects 47% along a, 46% along b and 50% along c, a contrast of 4 points.", "The absorption of a small sphere of it in water has no strong, clear peak between 0.5 and 5 eV, but rises to 61 μm² per μm³ by 5 eV. The sphere's plasmon needs ε₁ near −3.5 and a small ε₂.", "From 1.00 eV to 1.66 eV, ε₁ is negative for one polarisation and positive for another, and that is the widest of several such stretches. But to count as hyperbolic it has to be larger in size than ε₂ in both, and no such range is 0.05 eV wide. Within that stretch it comes nearest at 1.11 eV, where ε is 2.3 + 17i along a, −3.2 + 24i along b and 0.92 + 15i along c."]}, "run_times": {"this_property": ["r²SCAN single point with independent-particle optics (12 atoms, 243 k-points, 244 bands, k·p interpolation between the k-points): 4.7 min on 4 vCPUs (AMD EPYC)."]}}